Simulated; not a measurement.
{"conductor": "Mo (bcc)", "boundary": "Σ57 (227)[1-10] symmetric tilt boundary", "disorientation_deg": 44.0, "series": ["The resistance of grain boundaries in Mo (bcc): symmetric tilt about [1-10]", "The resistance of the Σ57 (227)[1-10] symmetric tilt boundary in cubic conductors"], "method": "Landauer transmission at zero bias between two semi-infinite perfect crystals, from plane-wave PAW DFT in our DFT code, in r²SCAN, PBEsol and LAK (the meta-GGA of Lebeda, Aschebrock and Kümmel), all on one structure. The junction's potential comes from a slab of 267 atoms, with about 15 Å or more of each crystal, k-points that span 38 Å or more, a Gaussian smearing of 0.1 eV and no search for lower electronic states. Each crystal's potential comes from a bulk run of its own. The plane waves fade out smoothly around 450 eV in r²SCAN, 300 eV in PBEsol and 570 eV in LAK. The conductance per area, G, is averaged over the electrons' energies at 300 K, with the atoms at rest, and is summed over 318 inequivalent k-points in r²SCAN, which the program refined. With G₁ and G₂ the perfect crystals' ballistic conductances, the specific resistance is 1/G − (1/G₁ + 1/G₂)/2, a formula that takes the arriving electrons' directions to be randomised. 1 fΩ m² is 10⁻¹⁵ Ω m². In r²SCAN, PBEsol and LAK we left out the program's second self-consistent run, at 300 K and on refined k-points.", "structure_found_by": "The clean boundary is flat, ordered and at 0 K. 1,639 trials on interatomic potentials, ranked by the learned potential PET-MAD, proposed its forms. r²SCAN relaxed the best in a periodic bicrystal, whose boundaries are about 14 Å apart, and this is the lowest that ended soundly, or the simplest that ties with it. It was then set between two perfect crystals at r²SCAN's lattice, which were held at the offset of that bicrystal's grains, and r²SCAN relaxed the 26 Å between them again, in a slab with about 7 Å or more of each.", "tests": "On 15 ordered grain boundaries in 11 conductors, 25 Å of each crystal in the slab changed the resistance by at most 0.5%. Relaxing a region about 10 Å thicker around each of those boundaries changed its resistance by at most 2%. As a second code, SIESTA with TBtrans repeated 200 of our smaller ordered boundaries in PBEsol, on the same structures and by the same formula. Of those, 95 had a guest, and 183 were drawn at random. It gave no result on 2 more. Our DFT code's whole resistance differed from SIESTA's by a median 1.3%, and by at most 20%.", "lab_check": "This method missed its lab check. As a share of what measured polycrystals show for each boundary crossed, which is itself uncertain by up to twofold, the median resistance of clean coincidence boundaries was about 90% in Al, 20% in Cu and 20% in Ni. Against less certain measurements it was about 50% in Au and 80% in Mo. Aluminium's coherent twin resisted 9 times as much as in its one measurement, in each of two programs. Earlier studies by this method missed too, as real boundaries in bulk metals resisted more than the calculated ones.", "doubts": ["Some of these results are doubtful; see the notes after them."], "results": {"r²SCAN": {"specific_resistance_fOhm_m2": 0.905, "conductance_per_fOhm_m2": 0.5813, "perfect_crystal's_ballistic_conductance_per_fOhm_m2": 1.23, "percent_of_channels_reflected": 52.6, "program's_estimate_of_the_k_sum's_error_in_the_conductance_percent": 1.0}, "PBEsol": {"specific_resistance_fOhm_m2": 0.86, "conductance_per_fOhm_m2": 0.6058, "perfect_crystal's_ballistic_conductance_per_fOhm_m2": 1.26, "percent_of_channels_reflected": 52.1, "program's_estimate_of_the_k_sum's_error_in_the_conductance_percent": 1.0}, "LAK": {"specific_resistance_fOhm_m2": 0.963, "conductance_per_fOhm_m2": 0.5529, "perfect_crystal's_ballistic_conductance_per_fOhm_m2": 1.18, "percent_of_channels_reflected": 53.2, "program's_estimate_of_the_k_sum's_error_in_the_conductance_percent": 1.0}}, "range_across_methods_as_percent_of_their_mean": 11.3, "resistivity_that_one_such_boundary_across_a_line_every_10_nm_would_add_uOhm_cm": {"r²SCAN": 9.05, "PBEsol": 8.6, "LAK": 9.63}, "copper_calculated_likewise": {"boundary": "Σ5 (210)[001] symmetric tilt boundary", "specific_resistance_fOhm_m2": {"r²SCAN": 0.142, "PBEsol": 0.14, "LAK": 0.146}, "this_boundary's_over_that": {"r²SCAN": 6.4, "PBEsol": 6.1, "LAK": 6.6}}, "the_boundary": {"about": "In r²SCAN, for the clean boundary in the periodic bicrystal. A bond joins atoms within 3.8 Å. An atom is disturbed if its neighbours lie, as a root mean square, over a tenth of the shortest bond from their places in either grain.", "lattice_constants_A": [3.151, 3.151, 3.151], "energy_J_m2": 2.21, "excess_volume_A3_per_A2": 0.29, "repeat's_area_A2": 75.0, "the_boundary's_plane_is": "no mirror or glide plane", "disturbed_atoms_per_nm2": 29.4, "net_bonds_missing_per_nm2": 12.0, "shortest_distances_A": {"bicrystal": {"Mo–Mo": 2.46}, "bulk": {"Mo–Mo": 2.73}}}, "its_electrons": {"method": "r²SCAN", "percent_reflected_at_0.15_eV_below_the_Fermi_level_at_it_and_0.15_eV_above": [52, 53, 53], "least_and_most_Bader_charge_e": {"between_the_crystals": {"Mo": [-0.24, 0.25]}, "in_the_lower_crystal": {"Mo": 0.01}}}, "structure": {"repeat_in_the_plane_A": [[4.4559, 0.0, 0.0], [2.2279, 16.8205, 0.0]], "lower_crystal": {"fills_the_heights_below_A": 0.688, "vectors_A": [[-4.4559, 0.0, 0.0], [-2.2279, -16.8205, 0.0], [2.2279, 4.7216, 0.2087]], "atoms_A": [["Mo", 4.456, 9.378, 6.843]]}, "atoms_between_A": [["Mo", 2.228, 7.007, 0.793], ["Mo", 4.456, 11.736, 0.989], ["Mo", 2.228, 16.465, 1.2], ["Mo", 2.228, 4.357, 1.418], ["Mo", 4.456, 9.07, 1.624], ["Mo", 2.228, 13.801, 1.823], ["Mo", 2.228, 1.708, 2.043], ["Mo", 4.456, 6.416, 2.26], ["Mo", 2.228, 11.139, 2.456], ["Mo", 4.456, 15.873, 2.659], ["Mo", 4.456, 3.766, 2.893], ["Mo", 2.228, 8.477, 3.089], ["Mo", 4.456, 13.214, 3.28], ["Mo", 4.456, 1.123, 3.504], ["Mo", 2.228, 5.822, 3.733], ["Mo", 4.456, 10.545, 3.909], ["Mo", 2.228, 15.291, 4.113], ["Mo", 2.228, 3.177, 4.361], ["Mo", 4.456, 7.876, 4.555], ["Mo", 2.228, 12.619, 4.726], ["Mo", 2.228, 0.539, 4.963], ["Mo", 4.456, 5.228, 5.206], ["Mo", 2.228, 9.943, 5.373], ["Mo", 4.456, 14.697, 5.559], ["Mo", 4.456, 2.588, 5.835], ["Mo", 2.228, 7.278, 6.02], ["Mo", 4.456, 12.021, 6.172], ["Mo", 2.228, 16.774, 6.413], ["Mo", 2.228, 4.632, 6.686], ["Mo", 4.456, 9.342, 6.836], ["Mo", 2.228, 14.103, 7.011], ["Mo", 2.228, 2.001, 7.311], ["Mo", 4.456, 6.685, 7.499], ["Mo", 2.228, 11.426, 7.624], ["Mo", 4.456, 16.2, 7.857], ["Mo", 4.456, 4.051, 8.175], ["Mo", 2.228, 8.752, 8.311], ["Mo", 4.456, 13.517, 8.446], ["Mo", 4.456, 1.431, 8.795], ["Mo", 2.228, 6.115, 8.971], ["Mo", 4.456, 10.843, 9.059], ["Mo", 2.228, 15.639, 9.267], ["Mo", 2.228, 3.467, 9.658], ["Mo", 4.456, 8.159, 9.781], ["Mo", 2.228, 12.897, 9.877], ["Mo", 2.228, 0.848, 10.282], ["Mo", 4.456, 5.534, 10.467], ["Mo", 2.228, 10.259, 10.527], ["Mo", 4.456, 15.05, 10.669], ["Mo", 4.456, 2.843, 11.135], ["Mo", 4.456, 12.252, 11.28], ["Mo", 2.228, 7.54, 11.246], ["Mo", 4.456, 0.276, 11.738], ["Mo", 2.228, 4.948, 11.867], ["Mo", 4.456, 9.68, 11.908], ["Mo", 2.228, 14.413, 11.964], ["Mo", 2.228, 2.3, 12.871], ["Mo", 4.456, 7.019, 12.994], ["Mo", 2.228, 11.773, 13.096], ["Mo", 4.456, 16.513, 13.207], ["Mo", 4.456, 13.777, 13.266], ["Mo", 2.228, 9.13, 13.283], ["Mo", 4.456, 4.393, 13.283], ["Mo", 2.228, 14.524, 14.533], ["Mo", 4.456, 9.783, 14.604], ["Mo", 2.228, 5.075, 14.637], ["Mo", 4.456, 0.413, 14.694], ["Mo", 4.456, 12.35, 15.268], ["Mo", 2.228, 7.647, 15.329], ["Mo", 4.456, 2.972, 15.439], ["Mo", 4.456, 15.184, 15.804], ["Mo", 2.228, 10.376, 15.969], ["Mo", 4.456, 5.659, 16.027], ["Mo", 2.228, 0.982, 16.146], ["Mo", 2.228, 13.019, 16.628], ["Mo", 4.456, 8.283, 16.739], ["Mo", 2.228, 3.601, 16.848], ["Mo", 2.228, 15.787, 17.2], ["Mo", 4.456, 10.972, 17.451], ["Mo", 2.228, 6.249, 17.542], ["Mo", 4.456, 1.565, 17.694], ["Mo", 4.456, 13.658, 18.054], ["Mo", 2.228, 8.888, 18.217], ["Mo", 4.456, 4.188, 18.349], ["Mo", 4.456, 16.331, 18.623], ["Mo", 2.228, 11.56, 18.878], ["Mo", 4.456, 6.814, 19.011], ["Mo", 2.228, 2.123, 19.175], ["Mo", 2.228, 14.238, 19.476], ["Mo", 4.456, 9.472, 19.666], ["Mo", 2.228, 4.755, 19.81], ["Mo", 4.456, 0.082, 20.072], ["Mo", 4.456, 12.159, 20.332], ["Mo", 2.228, 7.41, 20.494], ["Mo", 4.456, 2.712, 20.667], ["Mo", 4.456, 14.832, 20.937], ["Mo", 2.228, 10.078, 21.134], ["Mo", 4.456, 5.355, 21.302], ["Mo", 2.228, 0.663, 21.522], ["Mo", 2.228, 12.752, 21.769], ["Mo", 4.456, 8.005, 21.948], ["Mo", 2.228, 3.3, 22.133], ["Mo", 2.228, 15.418, 22.378], ["Mo", 4.456, 10.677, 22.59], ["Mo", 2.228, 5.947, 22.767], ["Mo", 4.456, 1.25, 22.989], ["Mo", 4.456, 13.348, 23.225], ["Mo", 2.228, 8.609, 23.419], ["Mo", 4.456, 3.895, 23.606], ["Mo", 4.456, 16.006, 23.837], ["Mo", 2.228, 11.27, 24.044], ["Mo", 4.456, 6.545, 24.24], ["Mo", 2.228, 1.836, 24.447], ["Mo", 2.228, 13.932, 24.675], ["Mo", 4.456, 9.199, 24.874], ["Mo", 2.228, 4.484, 25.076], ["Mo", 2.228, 16.59, 25.292], ["Mo", 4.456, 11.862, 25.504], ["Mo", 2.228, 7.135, 25.705], ["Mo", 4.456, 2.424, 25.919], ["Mo", 4.456, 14.526, 26.138], ["Mo", 2.228, 9.798, 26.344], ["Mo", 4.456, 5.074, 26.543]], "upper_crystal": {"fills_the_heights_above_A": 26.645, "vectors_A": [[4.4559, 0.0, 0.0], [2.2279, 16.8205, 0.0], [-2.2279, -4.7216, 0.2087]], "atoms_A": [["Mo", 2.228, 7.443, 20.49]]}}, "notes_on_the_results": {"doubts": ["In the transmission's longer slab r²SCAN leaves a force of 0.13 eV/Å on a relaxed atom."]}, "run_times": ["r²SCAN relaxation between two leads, in our DFT code (191 atoms): 860 s on 32 vCPUs (Intel Xeon).", "r²SCAN transmission in our DFT code (267 atoms): 7,661 s on 32 vCPUs (AMD EPYC).", "PBEsol transmission in our DFT code (267 atoms): 7,058 s on 32 vCPUs (AMD EPYC).", "LAK transmission in our DFT code, in which at least one calculation stopped for want of memory (267 atoms): 602 s on 32 vCPUs (AMD EPYC).", "LAK transmission in our DFT code (267 atoms): 502 s on one H100."]}